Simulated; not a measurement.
{"formula": "NiRh4Ir4", "space_group": "I4/mmm", "property": "magnetic moments under pressure", "method": {"name": "r²SCAN, from cells of slightly less and more volume with the shape and atoms relaxed, at 0 K", "program": "dft", "known_error": "In our tests of r²SCAN on three strongly magnetic metals, the net moment's fall with pressure was within 12% of the measured one in two of them, but three times too small in YFe₂, and in 29 crystals whose d ln m/d ln V was 1 or more, another meta-GGA found no magnetic order in half, and typically differed by a factor of two in the rest."}, "notes": ["The values leave out spin–orbit coupling."], "caution": "The crystal's structure or ground state is in some doubt; see the notes after the results.", "structure": {"cell": {"a": 8.046, "c": 3.786}, "sites": [["Ni", "2a", 0, 0, 0], ["Rh", "8i", 0.3301, 0, 0], ["Ir", "8h", 0.334, 0.334, 0]], "relaxed_in": "r²SCAN", "starting_structure": "a calculated one from the Alexandria database"}, "values": {"log_moment_slope_with_log_volume": 16.7, "hydrostatic_bulk_modulus_GPa": 309}, "ground_state": {"method": "r²SCAN", "program": "dft", "energy_above_hull_meV_per_atom": 20, "magnetic_order": "antiferromagnetic", "kind_of_order_is_decided_in_this_method": false}, "notes_on_the_results": {"notes": ["With 2% less and more volume (steps of 0.02 in ln V), and the shape and atoms relaxed, in the same magnetic order, the pressure changes by +6.51 and −5.87 GPa, which is a bulk modulus of 309 GPa. Each 1% of volume changes a by 0.33% and c by 0.35%.", "The integral of the spin density's size, which is 0.11 μB per atom, changes by −39.41% when squeezed and by +27.29% when stretched, so d ln m/d ln V is 16.68.", "The remaining notes are on the crystal's structure and ground state.", "The magnetic order is undecided, since the lowest states are too close to rank with confidence. DFT often gives a metal weak moments that the real one lacks, so this one's may not be real."]}, "run_times": {"this_property": ["r²SCAN relaxation in a fixed cell, 6 runs (18 atoms, 350 k-points, spin-polarised): from 16 s (2 steps) to 35 s (3 steps) on 16 vCPUs, summing to 2.2 min."]}}